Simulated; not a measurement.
{"formula": "W2Se3S", "space_group": "P-6m2", "property": "quasiparticle band gap", "method": {"name": "G₀W₀ from r²SCAN, without phonons or spin–orbit coupling, but for the values that name the coupling", "program": "dft", "known_error": "In our tests on nine chalcogenides, nitrides and silicides of early transition metals, G₀W₀ from r²SCAN missed the measured gap by 0.15 eV on average, and was usually too wide."}, "notes": ["For the gap with spin–orbit coupling, each band edge is moved as the coupling moves it in r²SCAN.", "The DFT code gives the quasiparticle levels, and our own scripts extrapolate them in plane waves and k-points and interpolate them onto a denser mesh of k-points."], "values": {"band_gap_eV": 0.97, "gap_type": "indirect", "valence_top_at": "Γ", "conduction_bottom_at": "H", "least_direct_gap_eV": 1.11, "least_direct_gap_at": "K", "numerical_error_eV": 0.07, "quasiparticle_weight_at_valence_top": 0.76, "quasiparticle_weight_at_conduction_bottom": 0.76, "gap_between_the_same_states_in_r²SCAN_eV": 0.61, "gap_between_the_same_states_with_bare_exchange_eV": 5.0, "band_gap_with_spin_orbit_eV": 0.9, "gap_type_with_spin_orbit": "direct, or nearly so", "valence_top_with_spin_orbit_at": "K", "conduction_bottom_with_spin_orbit_at": "K", "least_direct_gap_with_spin_orbit_eV": 0.9}, "structure": {"cell": {"a": 3.265, "c": 25.983}, "sites": [["W", "1a", 0, 0, 0], ["W", "1b", 0, 0, 0.5], ["W", "2h", "1/3", "2/3", 0.2543], ["Se", "2g", 0, 0, 0.1897], ["Se", "2g", 0, 0, 0.3188], ["Se", "2h", "1/3", "2/3", 0.0646], ["S", "2h", "1/3", "2/3", 0.441]], "relaxed_in": "r²SCAN+rVV10", "starting_structure": "a calculated one from the Alexandria database"}, "ground_state": {"method": "r²SCAN+rVV10", "program": "dft", "energy_above_hull_meV_per_atom": 10, "band_gap_eV": 0.61, "band_gap_with_spin_orbit_eV": 0.54, "magnetic_order": "none"}, "notes_on_the_results": {"notes": ["G₀W₀ starts from r²SCAN without rVV10, whose gap on this structure is 0.61 eV.", "On 64 k-points, with the screening and the empty bands cut off at 100 eV, G₀W₀'s gap is an unconverged 1.00 eV. Extrapolating the mesh, from 36 and 64 points, changes that by 0.00 eV. Extrapolating the basis, by runs with harder PAW files and cutoffs of up to 260 eV on a coarser mesh, and by a remainder that is fitted to higher cutoffs in small cells, changes it by −0.02 eV. An edge lies between the mesh's points, where the correction is interpolated. The numerical error is about ±0.07 eV, mostly from the basis."]}, "run_times": {"this_property": ["G₀W₀@r²SCAN quasiparticle energies with their ground state, 4 runs (12 atoms): from 27 s (36 k-points, 627 bands, 100 eV screening cutoff) to 2.5 min (9 k-points, 2,394 bands, 260 eV screening cutoff) on 16 vCPUs (AMD EPYC), summing to 4.3 min.", "G₀W₀@r²SCAN quasiparticle energies with their ground state, 2 runs (12 atoms, 9 k-points): 45 s (627 bands, 100 eV screening cutoff) and 56 s (696 bands, 105 eV screening cutoff) on 4 vCPUs.", "r²SCAN+rVV10 single point with band energies, 2 runs (12 atoms, 200 k-points): 20 s (bands at 4 k-points) and 22 s (bands at 1 k-point) on 4 vCPUs (AMD EPYC).", "r²SCAN single point, 2 runs (12 atoms): 10 s (49 k-points) and 23 s (288 k-points) on 4 vCPUs (AMD EPYC).", "r²SCAN single point with band energies (12 atoms, 200 k-points, bands at 79 k-points): 15 s on 16 vCPUs (AMD EPYC).", "r²SCAN single point with band energies, 2 runs (12 atoms, 200 k-points): 16 s (bands at 25 k-points) and 21 s (bands at 1 k-point) on 4 vCPUs (AMD EPYC).", "r²SCAN+SOC single point with band energies (12 atoms, 128 k-points, with a search for the band edges over many further k-points): 30 s on 16 vCPUs (AMD EPYC).", "Together these used 96 vCPU-minutes."]}}